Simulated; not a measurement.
{"formula": "KCuO", "space_group": "I4/mmm", "property": "lattice thermal conductivity", "of": {"temperature_K": 600}, "method": {"name": "the phonons' Boltzmann equation with three-phonon, four-phonon and isotope scattering, and wave-like tunnelling between branches, on forces from r²SCAN", "program": "The DFT code, phono3py 4.13 and FourPhonon 1.3, with our own scripts for the force constants", "known_error": "In our tests near 300 K, some in PBEsol, crystals that were too anharmonic for this method or had imaginary modes came out at 0.3 to 4 times the measured value."}, "notes": ["Wavevectors q are in the reciprocal axes of the conventional cell.", "The remaining notes are on the crystal's structure and ground state.", "r²SCAN puts Cu's and Ag's filled d levels too high, so such a compound's gap is typically 0.8 to 1.5 eV too narrow, and can close."], "caution": "Some of these results are doubtful; see the notes after them.", "values": {"conductivity_W_per_m_K": null}, "structure": {"cell": {"a": 9.246, "c": 5.487}, "sites": [["K", "8i", 0.3105, 0, 0], ["Cu", "8h", 0.3609, 0.3609, 0], ["O", "8j", 0.2218, 0.5, 0]], "relaxed_in": "r²SCAN", "starting_structure": "a measured one from the Crystallography Open Database"}, "ground_state": {"method": "r²SCAN", "program": "dft", "energy_above_hull_meV_per_atom": 0, "magnetic_order": "none"}, "notes_on_the_results": {"notes": ["The conductivity isn't settled, since in displacements as large as thermal motion's at 600 K the cubic forces are 34.6% of the harmonic ones, and we trust force constants of the lattice at rest only up to 30%. Its phonons' widths are on average 6.2% of their frequencies. The fitted force constants give no imaginary phonon.", "The solution itself came to 1.45 W/(m K), as a mean over directions. That and the figures below may be far off, and count as no values. In our tests, crystals that were too anharmonic mostly came out at 0.4 to 0.9 times their measured conductivities, but CuI at 4 times. The force constants were fitted to the forces in 76 randomly displaced supercells, with Born charges found by perturbation theory with r²SCAN.", "By direction, the solution came to 1.49 W/(m K) in the plane of a and b, and 1.38 along c.", "The heat capacity is 2.03 MJ/(m³ K). In displacements as large as classical thermal motion's, the cubic forces are 35% of the harmonic ones. The strongest bonds set that figure, which says little of a loosely held atom. Over all the modes, most of which carry little heat, the phonons' widths are on average 6.2% of their frequencies, and would be 3.1% without four-phonon scattering. Four-phonon collisions make 17% of the scattering of those that carry the heat.", "Half of the heat is carried by phonons below 44 cm⁻¹, and nine tenths below 105, in a spectrum that reaches 640 and whose widest gap runs from 309 to 525. Half is carried by free paths of over 8.9 nm, in modes that hold 1.4% of the heat capacity. Half is carried by phonons that are faster than 1.8 km/s, and half by those that live longer than 3.9 ps. These medians follow whichever modes still carry the heat, so more scattering can raise them.", "By frequency, in steps of 20 cm⁻¹ from zero, the shares of the heat are 14, 31, 23, 13, 6, 6 and 3%, with 3% above 140. By branch, counted from the lowest at each wavevector, the first 6 carry 31, 23, 19, 6, 4 and 3%, and the other 30 together 14%.", "These are the 8 modes with the largest shares of the heat on this mesh of 550 wavevectors, each with its number of equivalent wavevectors, its frequency, speed and lifetime, and their joint share: branch 1 at q = (1/5, 0, 0), ×4, 12 cm⁻¹, 1.7 km/s, 72 ps, 4.5%; branch 3 at q = (1/5, 0, 0), ×4, 31 cm⁻¹, 4.1 km/s, 11 ps, 4.1%; branch 3 at q = (1/5, 0, 1/11), ×8, 35 cm⁻¹, 3.7 km/s, 6.8 ps, 3.2%; branch 1 at q = (0, 0, 1/11), ×2, 9 cm⁻¹, 1.6 km/s, 140 ps, 2.9%; branch 2 at q = (0, 0, 1/11), ×2, 9 cm⁻¹, 1.6 km/s, 140 ps, 2.9%; branch 2 at q = (1/5, 0, 1/11), ×8, 23 cm⁻¹, 2.7 km/s, 7.9 ps, 2.0%; branch 1 at q = (1/5, 1/5, 1/11), ×8, 25 cm⁻¹, 2.1 km/s, 15 ps, 1.9%; branch 1 at q = (1/5, 0, 1/11), ×8, 21 cm⁻¹, 2.4 km/s, 8.5 ps, 1.8%. The modes nearest Γ also stand for the longer waves that the mesh misses, so their shares, and those of the lowest frequencies, depend on the mesh. The four-phonon rates are sampled at random, so the lifetime and share of a mode that is scattered mostly that way can be far off.", "It would be 21% higher without four-phonon scattering, the same with one isotope of each element, and the same by relaxation times. Tunnelling between modes gives 17% of it, or 0.25 W/(m K), which is left out of the shares of the heat above. Our own correction for the longest sound waves, which phono3py's mesh samples poorly, gives 10% of the conductivity. In grains of 100 nm, whose walls scatter every phonon, it is 1.23 W/(m K), or 85% as much. That includes 0.25 W/(m K) of tunnelling, which was calculated again with the walls' scattering added to the modes' widths. Of the heat in those grains, tunnelling aside, half is carried below 51 cm⁻¹ and nine tenths below 110, and the lowest three branches carry 68%. With tunnelling, the conductivity within such a grain is 1.29 W/(m K) along a, 1.29 along b and 1.12 along c. Tunnelling isn't calculated again for the mean values without four-phonon scattering and with one isotope of each element, but is held at 0.25 W/(m K).", "By the fitted force constants, the lowest optical mode at Γ is 61 cm⁻¹, moving the atoms mostly along c, with 59% of its kinetic energy on Cu, 25% on K and 16% on O; and the lowest mode of the waves that double the cell, at q = (1/2, 1/2, 0), is 35 cm⁻¹, moving the atoms mostly along c, with 43% of its kinetic energy on Cu, 39% on K and 18% on O. Under 40 cm⁻¹ the fit can be off by tens of cm⁻¹, and can hide a weak instability. A mode can be low because its atoms are heavy, so these shares needn't show which atom is held most loosely.", "At 600 K its phonons are strongly damped. Heat then also shifts their frequencies, which is left out, and can change the value by a third or more.", "A separate calculation of its harmonic spectrum, by frozen waves, found no imaginary mode at its own wavevectors."]}, "run_times": {"this_property": ["Drawing of randomly displaced supercells: 1 s on 4 vCPUs (AMD EPYC).", "r²SCAN single point, 72 runs: from 8 s (48 atoms, 6 k-points) to 53 s (36 atoms, 36 k-points) on 16 vCPUs, summing to 19 min.", "r²SCAN single point, 8 runs (36 atoms): from 18 s to 25 s (both of those: 2×2×2 k-mesh) on 4 vCPUs (AMD EPYC), summing to 2.9 min.", "r²SCAN DFPT permittivity and Born charges with their ground state (12 atoms, 81 k-points, further k-points of its own for the field's response): 18 s on 16 vCPUs (AMD EPYC).", "phono3py and FourPhonon, phonon Boltzmann transport with three-phonon scattering and randomly sampled four-phonon processes, after a fit of force constants to given forces (12 atoms, 550 three-phonon q-points): 2.1 min on 16 vCPUs (AMD EPYC).", "Together these used 5.8 vCPU-hours."]}}